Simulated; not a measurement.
{"formula": "NdSF", "space_group": "P4/nmm", "property": "point defect", "of": {"defect": "N on S's site"}, "method": {"name": "r²SCAN supercell at one k-point, searched from several starting structures in PBEsol, relaxed in VASP, given its energies by single points in our DFT code, corrected for its size, and set against HSE06's band edges", "program": "VASP 6.6.1 for the supercells' structures, with our DFT code for their energies, our DFT code for the band edges and the permittivity, our DFT code for the search for higher spins, and pydefect 0.10.1 for the correction", "known_error": "Twenty-four acceptors' levels were 0.26 eV from measured ones on average, and mostly too deep; formation energies were 0.5 eV off for Schottky and Frenkel pairs, nearly all in halides, and a like calculation of neutral oxygen vacancies was 0.8 eV off. All those tests but the oxygen vacancies' had VASP's energies for the supercells, and not our DFT code's. For those energies the cells weren't relaxed again in our DFT code, which would usually change the energies only slightly. A capture's relaxation and emission peak are more sensitive to that."}, "notes": ["Charges from +3 to −1 were calculated, in a supercell of 48 atoms whose images lie 10.5 Å apart. There, at one mean-value k-point, away from Γ, VASP relaxed 16 defect structures with PBEsol, and then, with r²SCAN, the best at each charge that the defect held. A relaxation stops, often at its first step in the second functional, once it is predicted to gain under 4 meV more in the first or 8 meV in the second, and that gain is counted. One that runs out of steps may have up to 50 meV left. The size correction (after Kumagai and Oba) uses a static permittivity of 13.6 to 15.6 by axis.", "Aligned by the mean electrostatic potential, HSE06's valence-band top lies 0.38 eV below r²SCAN's, and its conduction-band bottom 0.12 eV above r²SCAN's, whose gap is 1.66 eV with the supercell's settings. The 4f electrons of Nd are held in the core, so any band edge, level or trapping that they would bring is left out. Unless it is said below, a deep level stays put while those edges move, so its depth changes by that edge's shift.", "F₂ and N₂ are taken as no richer than at 1000 K and 1 bar, and all else is at 0 K.", "Only the nearest neighbours are listed, so longer bonds may be left out.", "The remaining notes are on the crystal's structure and ground state.", "Nd is calculated as trivalent, with its 4f electrons held in the core, so their moment and levels are left out. Its PAW file is pslibrary's, regenerated with an added f projector that was set by agreement with VASP.", "The gap in r²SCAN is typically 20 to 30% too narrow, by our tests."], "structure": {"origin_choice": 2, "cell": {"a": 3.946, "c": 6.935}, "sites": [["Nd", "2c", 0.25, 0.25, 0.2281], ["S", "2c", 0.25, 0.25, 0.6487], ["F", "2a", 0.75, 0.25, 0]], "relaxed_in": "r²SCAN", "starting_structure": "a measured one from the Crystallography Open Database"}, "values": {"host_band_gap_eV": 2.16, "stable_charges": [2, 0, -1], "further_charges_may_be_stable": true, "transition_levels": [{"charges": "+2/0", "above_valence_band_eV": 0.91, "below_conduction_band_eV": 1.25}, {"charges": "0/-1", "above_valence_band_eV": 1.2, "below_conduction_band_eV": 0.95}], "formation_energy_with_fermi_level_at_valence_band_top_eV": {"+3": null, "+2": 0.57, "+1": null, "0": 2.38, "-1": 3.58}, "formation_energy_with_fermi_level_in_mid_gap_eV": 2.38, "growth_for_these_energies": {"favours_the_defect": "most", "chemical_potentials_from_elements_at_0_K_eV": {"N": -1.03, "S": -2.62}, "in_equilibrium_with": ["N₂ gas at 1000 K and 1 bar", "solid Nd₂NF₃ (structure by analogy)", "solid Nd₄N₂S₃ (structure by analogy)"]}, "unpaired_electrons": {"+2": 1, "0": 1, "-1": 0}, "capture_of_a_carrier": {"charge_before": -1, "captures": "hole", "zero_phonon_line_eV": 1.2, "relaxation_energy_eV": null, "mean_phonon_energy_meV": null, "huang_rhys_factor": null, "classical_barrier_to_nonradiative_capture_eV": null, "emission_peak_if_radiative_eV": null, "emission_width_at_300_K_eV": null}}, "ground_state": {"method": "r²SCAN", "program": "our DFT code", "energy_above_hull_meV_per_atom": 0, "magnetic_order_without_4f_moments": "none"}, "notes_on_the_results": {"notes": ["The formation energies and levels are from single points in our DFT code with r²SCAN, at the same k-point, on the structures that VASP relaxed: the perfect cell's and the defect's at charges of +3, +2, +1, 0 and −1. The elements' energies are our DFT code's too, as the chemical potentials are. The structures, the spins, the orbitals that decide which states count and the relaxation that follows a capture are VASP's. So are r²SCAN's own gap and band edges above. Our DFT code holds the 4f electrons of Nd in the core too, with an f projector that was set by agreement with VASP.", "The level (+2/0) takes more than one electron at once, but a charge between may be stable, so a negative U isn't shown.", "At a charge of −1, it has 5 Nd at 2.26 to 3.01 Å, 4 F at 2.95 to 3.15 Å and 3 S at 3.47 to 3.65 Å, where S had 5 Nd at 2.92 Å, 4 F at 3.14 Å and 4 S at 3.47 Å (of which 1 S is now 3.68 Å away), and one Nd atom has moved 0.8 Å towards the defect's site. At a charge of 0, with one unpaired electron and 83% of the atoms' spin on one N, it has 4 Nd at 2.66 to 2.83 Å, 4 F at 2.86 to 2.91 Å and 4 S at 3.56 to 3.66 Å, where S had 5 Nd at 2.92 Å, 4 F at 3.14 Å and 4 S at 3.47 Å (of which 1 Nd is now 3.33 Å away), and lies 0.3 Å off the site. At a charge of +2, with one unpaired electron and 74% of the atoms' spin on one N, it has 3 S at 1.69 to 3.22 Å and 2 Nd at 2.49 to 2.55 Å, where S had 5 Nd at 2.92 Å, 4 F at 3.14 Å and 4 S at 3.47 Å (of which 3 Nd are now 3.50 to 4.38 Å away, 1 S is now 4.03 Å away and 4 F are now 3.42 to 4.16 Å away), and lies 1.4 Å off the site.", "At a charge of +1 it or the atoms near it can rearrange, but the best such structure that was found didn't come out stable: it has 3 S at 1.77 to 3.49 Å, 3 Nd at 2.41 to 2.71 Å and 1 F at 3.16 Å, where S had 5 Nd at 2.92 Å, 4 F at 3.14 Å and 4 S at 3.47 Å (of which 2 Nd are now 3.49 to 4.13 Å away, 1 S is now 4.02 Å away and 3 F are now 3.35 to 3.97 Å away), and lies 1.1 Å off the site.", "Where a closed shell's last filled and first empty orbitals lay close in energy and were at least partly localised, our DFT code relaxed it in r²SCAN both without spin and as a triplet. For the charge of +3, where they lay 0.41 eV apart, the triplet was then relaxed in VASP too, and there it lies 0.19 eV lower than the closed shell, and so takes its place. No state with opposed spins and no net moment was sought.", "At a charge of −1 the defect can capture a hole from the valence-band top, which frees 1.20 eV. The energy that the atoms then give to phonons is uncertain, since before they move the captured carrier may lie partly in a band, so it isn't given, and nor is what follows from it. Any error in HSE06's gap passes into these energies.", "With two or more holes, this defect may have a lower structure than the search found, since the atoms around it can then bond or move in more ways than were tried. So the values that this is likeliest to change aren't given, and the others are for the structures that were found."]}, "run_times": {"this_property": ["Our DFT code, r²SCAN single point (6 atoms, 96 k-points): 5 s on 4 vCPUs (Intel Xeon).", "Our DFT code, HSE06 single point with band energies (6 atoms, 108 k-points, bands at 2 k-points): 45 s on 16 vCPUs (Intel Xeon).", "Our DFT code, r²SCAN single point with band energies (6 atoms, 216 k-points, bands at 4 k-points): 6 s on 4 vCPUs (Intel Xeon).", "Our DFT code, r²SCAN DFPT Γ-point phonons, permittivity and Born charges with their ground state (6 atoms, 128 k-points, 128-point k-mesh for the field's response in a reduced basis, 1,008-point k-mesh for the sum of the electric susceptibility): 4.0 min on 4 vCPUs (Intel Xeon).", "pydefect, finite-size charge corrections, 19 runs: 1 to 3 s each on 4 vCPUs, summing to 36 s.", "Our DFT code, r²SCAN relaxation of a supercell's atoms, to compare its spins, 2 runs (48 atoms, 1 k-point): 47 s (2 steps) and 3.6 min (spin-polarised, 6 steps) on 4 vCPUs (Intel Xeon).", "Our DFT code, r²SCAN single point, 6 runs (48 atoms, 1 k-point): from 6 s to 30 s (spin-polarised, charged cell) on 16 vCPUs (Intel Xeon), summing to 1.9 min.", "Its runs, timed or not, include those on the perfect crystal, and any on an element, but not those behind its hull of competing phases."]}}